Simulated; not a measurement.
{"formula": "La2O3", "space_group": "P-3m1", "property": "the elastic constants, and the bulk, shear and Young's moduli, in a hybrid", "method": {"name": "small strains in a hybrid, starting from the crystal as relaxed in B3LYP", "program": "dft", "run_in": "B3LYP", "as_run": ["The DFT code strained the relaxed crystal in B3LYP. Its stresses are corrected for a coarse k-mesh by runs of r²SCAN."], "by_quantity": ["bulk modulus: B3LYP, Hill's mean"], "in_general": "The crystal is strained slightly along each independent direction, in the hybrid that relaxed it and its own magnetic order. Each cell's atoms are relaxed on a coarse k-mesh, and r²SCAN's change of stress on a fine one corrects for that, except in a magnetic or correlated insulator, or where a strain nearly closes r²SCAN's gap. The moduli are Hill's means at 0 K. The DFT code relaxes the crystal and each strained cell's atoms, and gives the stresses. Our own scripts combine them and fit the constants."}, "notes": ["The DFT code strained the relaxed crystal in B3LYP. Its stresses are corrected for a coarse k-mesh by runs of r²SCAN."], "caution": "Some of these results are doubtful; see the notes after them.", "structure": {"cell": {"a": 3.952, "c": 6.264}, "sites": [["La", "2d", "1/3", "2/3", 0.2488], ["O", "1a", 0, 0, 0], ["O", "2d", "1/3", "2/3", 0.6446]], "relaxed_in": "B3LYP", "starting_structure": "a calculated one from the Materials Project"}, "values": {"bulk_modulus_in_GPa": 117, "shear_modulus_in_GPa": 36, "Young's_modulus_in_GPa": 99}, "notes_on_the_results": {"notes": ["Elastic constants in GPa (atoms relaxed under strains of about 1%, x along a and y in the plane of a and b): C₁₁ = 202, C₁₂ = 119, C₁₃ = 77.5, C₃₃ = 137, C₄₄ = 56.3, C₁₄ = 36.0.", "A polycrystal, by Hill's mean: bulk modulus 117 GPa, shear modulus 36.4 GPa, Young's modulus 99.0 GPa, Poisson's ratio 0.36. The crystal is so anisotropic that the mean is only a rough guide, since Reuss's and Voigt's bounds put the shear modulus between 24.1 and 48.8 GPa.", "Held at B3LYP's lattice and not its own, and with its atoms relaxed, r²SCAN gives a bulk modulus of 109 GPa and a shear modulus of 35.5 GPa."]}, "run_times": {"this_calculation": ["r²SCAN relaxation in a fixed cell for the elastic constants, 5 runs (5 atoms, 288 k-points): from 6 s to 19 s (both of those: 4 steps) on 4 vCPUs, summing to 62 s.", "B3LYP relaxation in a fixed cell for the elastic constants, 4 runs (5 atoms, 36 k-points, 4 steps): 5 to 10 s each on 16 vCPUs (AMD EPYC), summing to 27 s.", "r²SCAN single point for the elastic constants, 8 runs (5 atoms): from 4 s (36 k-points) to 12 s (288 k-points) on 4 vCPUs, summing to 49 s.", "Together these used 15 vCPU-minutes."]}}